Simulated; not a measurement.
{"formula": "LiAc4Ti3O12", "space_group": "P-1", "property": "effective masses", "method": {"name": "r²SCAN+U without spin–orbit coupling or phonons, as the bare bands' conductivity masses, averaged over each edge's carriers at 300 K", "program": "The DFT code and BoltzTraP2 26.3.1"}, "notes": ["A carrier's mass is the harmonic mean over directions.", "The distance to the next band is the least at one k-point, among the states within 0.1 eV of the edge.", "The moments are held in their order, which a real crystal may have lost at 300 K. Another order, even of nearly the same energy, can halve or double a heavy mass.", "Values are capped at 50 mₑ. A heavier mass is only rough, and the interpolation's noise can make it far too light.", "The calculated cell is nearly 4 copies of a smaller one. That folds the bands, so the next band can be the same one, brought from another wavevector.", "These masses can depend strongly on the U, and with the same U two codes differed by a quarter in one of our tests. Real carriers in such a crystal may hop as small polarons, which are left out.", "The remaining notes are on the crystal's structure and ground state.", "r²SCAN+U can choose the wrong magnetic order, or give one to a crystal that really has none.", "A U can give moments to a compound with one d electron that really has none, as it does the metal SrVO₃, and VO₂, whose ions really pair."], "caution": "Some of these results are doubtful; see the notes after them.", "structure": {"cell": {"a": 5.63, "b": 5.691, "c": 7.965, "alpha": 89.87, "beta": 90.7, "gamma": 89.82}, "sites": [["Li", "1a", 0, 0, 0], ["Ac", "2i", 0.0098, 0.4988, 0.2391], ["Ac", "2i", 0.4876, 0.9963, 0.7616], ["Ti", "1b", 0, 0, 0.5], ["Ti", "1e", 0.5, 0.5, 0], ["Ti", "1h", 0.5, 0.5, 0.5], ["O", "2i", 0.0068, 0.0601, 0.7369], ["O", "2i", 0.2287, 0.7328, 0.5339], ["O", "2i", 0.2552, 0.7353, 0.9736], ["O", "2i", 0.2683, 0.2241, 0.4674], ["O", "2i", 0.2636, 0.2581, 0.027], ["O", "2i", 0.4983, 0.4463, 0.75]], "relaxed_in": "r²SCAN+U (U = 1.4 eV on Ti)", "starting_structure": "a guess, made by putting other elements into another crystal's structure, and relaxing or resizing it with learned potentials"}, "values": {"electron_mass_mₑ": 2.6, "electron_masses_by_direction_mₑ": {"at 2° from [1−10]": 2.2, "at 3° from [110]": 2.4, "at 3° from the normal to the ab plane": 3.4}, "electron_density_of_states_mass_mₑ": 3.5, "effective_density_of_conduction_states_at_300_K_per_cm3": 1.6e+20, "distance_to_the_next_conduction_band_of_its_spin_eV": 0.03, "hole_mass_mₑ": 4.9, "hole_masses_by_direction_mₑ": {"at 2° from [110]": 2.2, "at 3° from [1−10]": 6.7, "along c": "over 50"}, "hole_density_of_states_mass_mₑ": 7.0, "effective_density_of_valence_states_at_300_K_per_cm3": 4.7e+20, "distance_to_the_next_valence_band_of_its_spin_eV": 2.5}, "ground_state": {"method": "r²SCAN+U", "program": "dft", "energy_above_hull_meV_per_atom": 0, "magnetic_order": "antiferromagnetic"}, "notes_on_the_results": {"notes": ["Holes: 2.19 mₑ at 2° from [110], 6.65 at 3° from [1−10] and 620 along c, with a harmonic mean of 4.93. Their density-of-states mass, with all bands and valleys, is 7.02 mₑ. At the edge's own wavevector, the next band of its spin lies 2.63 eV lower. Among the states within 0.1 eV of the edge, that vertical distance falls to about 2.50 eV.", "The gap of these bands, 0.93 eV, is well under HSE06's, 1.65, but HSE06 can overstate the gaps of such compounds, so either may be the nearer."], "on_the_method": {"known_error": "We have no test on magnets or on bands as narrow as its holes', whose masses depend strongly on the functional and the U, and whose real carriers often hop as small polarons."}}, "run_times": {"this_property": ["r²SCAN+U single point with band energies, 5 runs (40 atoms, 75 k-points, spin-polarised): from 7.1 min (bands at 35 k-points) to 21 min (bands at 320 k-points) on 16 vCPUs (Intel Xeon), summing to 67 min.", "BoltzTraP2, band interpolation and Boltzmann transport (40 atoms, 14 bands, 364 irreducible k-points): 9 s on 4 vCPUs (AMD EPYC).", "Together these used 18 vCPU-hours."]}}